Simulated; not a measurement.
{"formula": "Y3SiS2", "space_group": "Immm", "property": "surface energy and work function", "of": {"face": "(1 0 3)", "termination": "Y3SiS2, with Y3SiS2 at 2.83 Å beneath it as cut"}, "method": {"name": "r²SCAN on a slab", "program": "dft", "known_error": "In our r²SCAN tests, work functions were 0.2 eV too low on average and up to 0.7 (37 faces of 16 crystals), and five elements' mean surface energies within 21% of measurement; compounds' are untested."}, "notes": ["The surface stress is rough: in our test on one face of a metal, it went from 0.8 to 1.9 N/m with the mesh and the thickness.", "The cut breaks 8.3 Y–S (2.84 to 2.85 Å) and 4.2 Y–Si (2.81 Å) bonds per nm², for the two new faces together.", "The slab is bare and stoichiometric. A learned potential (PET-OMat) chose its cut and starting positions, from which r²SCAN relaxed it. A reconstruction may have been missed, and no other thickness was tried."], "structure": {"cell": {"a": 4.006, "b": 5.639, "c": 12.016}, "sites": [["Y", "2a", 0, 0, 0], ["Y", "4i", 0, 0, 0.336], ["Si", "2d", 0.5, 0, 0.5], ["S", "4j", 0.5, 0, 0.1675]], "relaxed_in": "r²SCAN", "starting_structure": "a calculated one from the Materials Project", "slab": {"atoms": 30, "thickness_A": 14.2, "surface_cell": {"a": 5.64, "b": 8.95, "gamma": 108.4}}}, "values": {"surface_energy_J_per_m2": 0.76, "work_function_eV": 2.98, "tensile_surface_stress_averaged_over_directions_N_per_m": 1.3, "outer_atoms_move_out_from_slab_middle_A": {"Y": -0.14, "S": 0.01, "Si": 0.17}}, "ground_state": {"method": "r²SCAN", "program": "dft", "energy_above_hull_meV_per_atom": 0, "magnetic_order": "none"}, "run_times": {"this_property": ["The learned potential PET-OMat, first guess at the structure, which DFT may not use (6 atoms): 8 s on 4 vCPUs (AMD EPYC).", "The learned potential PET-OMat, screening and relaxations of candidate slabs, 3 runs (at most 112 atoms): from 18 s (1 face) to 1.9 min (14 faces) on 16 vCPUs (AMD EPYC), summing to 2.7 min.", "r²SCAN relaxation in a fixed cell, 4 runs (cell with vacuum): from 20 s (18 atoms, 63 k-points, 5 steps) to 2.4 min (36 atoms, 30 k-points, 6 steps) on 16 vCPUs (Intel Xeon), summing to 5.3 min.", "r²SCAN single point, 8 runs: from 9 s (6 atoms, 2,300 k-points) to 82 s (36 atoms, 56 k-points, cell with vacuum) on 16 vCPUs, summing to 4.5 min.", "Together these used 3.3 vCPU-hours.", "These runs were for 4 cuts of its faces together."]}}